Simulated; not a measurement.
{"formula": "MgZnS2", "space_group": "Pmn2_1", "property": "Seebeck coefficient against doping and temperature", "of": {"carriers": "holes"}, "method": {"name": "Boltzmann equation at a constant relaxation time, on HSE06's bands with spin–orbit coupling, as our own script fitted them to its levels and r²SCAN's", "program": "The DFT code and BoltzTraP2 26.3.1", "known_error": "In our only tests with gaps over 1 eV in r²SCAN, on three oxides and TiCoSb, whose gaps reach 2.2 eV, it fell short of all 14 measured coefficients, typically by a third."}, "notes": ["BoltzTraP2 interpolated the bands from 122 k-points that symmetry leaves distinct, and misses further points near the edges by about 1 meV.", "Each mass is that of one parabolic band with as many holes and the same conductivity or Seebeck coefficient.", "The values without an axis are for grains of all orientations side by side.", "While one sign of carrier conducts, the coefficient depends on how the relaxation time changes with energy, and not on its length. The second set of values has scattering in proportion to the density of states, which in doped crystals missed measurements by more, nearly always falling short, and sometimes had the wrong sign.", "Doping only moves the Fermi level in the static crystal's bands, which is crude at 10²¹ per cm³. Phonon drag and polarons are left out, and whether the crystal can be so doped or so heated isn't calculated.", "The remaining notes are on the crystal's structure and ground state.", "The gap in r²SCAN is typically 20 to 30% too narrow, by our tests."], "structure": {"cell": {"a": 3.906, "b": 6.812, "c": 6.344}, "sites": [["Mg", "2a", 0, 0.0871, 0], ["Zn", "2a", 0, 0.4197, 0.4992], ["S", "2a", 0, 0.0943, 0.6158], ["S", "2a", 0, 0.427, 0.1282]], "relaxed_in": "r²SCAN", "starting_structure": "a calculated one from the Alexandria database"}, "values": {"net_doping_per_cm3": [1e+18, 1e+19, 1e+20, 1e+21], "seebeck_coefficient_microvolt_per_K": {"300 K": [570, 375, 197, 81], "600 K": [693, 495, 303, 138], "900 K": [755, 557, 361, 179]}, "seebeck_coefficient_with_scattering_by_density_of_states_microvolt_per_K": {"300 K": [467, 276, 120, 45], "600 K": [600, 403, 218, 88], "900 K": [674, 477, 284, 124]}, "seebeck_coefficient_by_axis_microvolt_per_K": {"a": {"300 K": [560, 365, 190, 80], "600 K": [688, 490, 299, 139], "900 K": [756, 558, 362, 183]}, "b": {"300 K": [592, 395, 214, 83], "600 K": [706, 508, 313, 138], "900 K": [759, 561, 364, 175]}, "c": {"300 K": [571, 375, 196, 79], "600 K": [691, 493, 301, 138], "900 K": [753, 555, 359, 176]}}, "conductivity_over_relaxation_time_1e18_per_ohm_m_s": {"300 K": [0.021, 0.21, 2.0, 18], "600 K": [0.019, 0.19, 1.9, 18], "900 K": [0.018, 0.18, 1.8, 17]}, "conductivity_over_relaxation_time_by_axis_1e18_per_ohm_m_s": {"a": {"300 K": [0.025, 0.25, 2.3, 19], "600 K": [0.021, 0.21, 2.1, 19], "900 K": [0.02, 0.2, 2.0, 19]}, "b": {"300 K": [0.012, 0.12, 1.2, 13], "600 K": [0.012, 0.12, 1.3, 13], "900 K": [0.012, 0.12, 1.2, 12]}, "c": {"300 K": [0.026, 0.26, 2.5, 21], "600 K": [0.023, 0.23, 2.3, 21], "900 K": [0.022, 0.21, 2.1, 20]}}, "fermi_level_below_the_valence_band_top_eV": {"300 K": [-0.1, -0.04, 0.04, 0.17], "600 K": [-0.27, -0.15, -0.02, 0.15], "900 K": [-0.46, -0.28, -0.1, 0.12]}, "conductivity_mass_in_electron_masses": {"300 K": [1.3, 1.4, 1.4, 1.6], "600 K": [1.5, 1.5, 1.5, 1.6], "900 K": [1.6, 1.6, 1.6, 1.6]}, "seebeck_mass_in_electron_masses": {"300 K": [1.8, 1.8, 2.0, 2.8], "600 K": [2.3, 2.4, 2.4, 2.7], "900 K": [2.5, 2.5, 2.6, 2.7]}, "highest_power_factor_over_relaxation_time_1e10_W_per_m_K2_s": {"300 K": 12, "600 K": 34, "900 K": 54}, "doping_at_that_power_factor_per_cm3": {"300 K": 1e+21, "600 K": 1e+21, "900 K": 1e+21}, "seebeck_coefficient_at_that_power_factor_microvolt_per_K": {"300 K": 81, "600 K": 138, "900 K": 179}, "with_a_coefficient_of_at_least_100_microvolt_per_K": {"highest_power_factor_over_relaxation_time_1e10_W_per_m_K2_s": {"300 K": 11}, "doping_at_that_power_factor_per_cm3": {"300 K": 6e+20}, "seebeck_coefficient_at_that_power_factor_microvolt_per_K": {"300 K": 102}}, "gap_of_these_bands_eV": 3.87}, "ground_state": {"method": "r²SCAN", "program": "dft", "energy_above_hull_meV_per_atom": 26, "magnetic_order": "none"}, "notes_on_the_results": {"notes": ["The bands are r²SCAN's, corrected by a fit to HSE06's own levels at 46 k-points. Near the edges the fit misses a point that is left out of it by about 2 meV, on average.", "The bands have a gap of 3.87 eV, against a gap of 3.31 eV in r²SCAN with spin–orbit coupling.", "Within 0.3 eV of their top, the valence bands have maxima at Γ (one valley), at Γ (one valley, 0.03 eV lower) and at Γ (one valley, 0.11 eV lower).", "The highest power factor is sought among the dopings of 10¹⁷ to 10²¹ per cm³ that give the coefficient the carriers' own sign, and leave the Fermi level within 0.5 eV of the gap. At 300, 600 and 900 K it is still rising at one of those limits. At 300 K its coefficient is under 100 μV/K in size, so the carriers' own conduction of heat would leave a poor thermoelectric."]}, "run_times": {"this_property": ["r²SCAN+SOC single point with band energies, 3 runs (8 atoms, 54 k-points): from 9 s (bands at 29 k-points) to 14 s (bands at 67 k-points) on 16 vCPUs (Intel Xeon), summing to 37 s.", "r²SCAN+SOC single point with band energies (8 atoms, 54 k-points, bands at 12 k-points): 30 s on 4 vCPUs (Intel Xeon).", "Gaussian-process model of a hybrid's correction to the bands, 3 runs: 1 to 2 s each on 4 vCPUs (AMD EPYC), summing to 4 s.", "HSE06+SOC single point with band energies, 2 runs (8 atoms, 45 k-points, light settings): 81 s (bands at 15 k-points) and 93 s (bands at 19 k-points) on 16 vCPUs (Intel Xeon).", "BoltzTraP2, band interpolation and Boltzmann transport (8 atoms, 16 bands, 122 irreducible k-points): 5 s on 4 vCPUs (AMD EPYC).", "BoltzTraP2, band interpolation and search for valleys (8 atoms, 16 bands, 122 irreducible k-points): 3 s on 4 vCPUs (AMD EPYC).", "Together these used 59 vCPU-minutes."]}}